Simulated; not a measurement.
{"formula": "Y3ScCSb2", "space_group": "Immm", "property": "Bader charges", "method": {"name": "r²SCAN, with Bader's analysis of the density", "program": "our DFT code", "known_error": "In our tests on over 100 crystals, our DFT code's and VASP's mean charges of an element differed by 0.01 e in the median, and by about 0.3 e at most, in perchlorates, where our DFT code's match a calculation with all the electrons."}, "notes": ["A Bader charge is not an oxidation state: in a salt it's usually smaller, and in an alloy it also counts how the atoms share the space.", "Our own script averages the atoms' charges, and gives any maximum of the density on a bond between two like atoms of a non-metal or metalloid to those atoms.", "Electrons between the atoms, as in an electride, count as an atom's unless the density has a maximum there.", "The values leave out spin–orbit coupling."], "caution": "The crystal's structure or ground state is in some doubt; see the notes after the results.", "structure": {"cell": {"a": 4.505, "b": 4.737, "c": 15.851}, "sites": [["Y", "2a", 0, 0, 0], ["Y", "4j", 0.5, 0, 0.3399], ["Sc", "2c", 0.5, 0.5, 0], ["C", "2d", 0.5, 0, 0.5], ["Sb", "4j", 0.5, 0, 0.1412]], "relaxed_in": "r²SCAN", "starting_structure": "a calculated one from the Alexandria database"}, "values": {"mean_charges_e": {"Y": 1.62, "Sc": 1.5, "C": -2.29, "Sb": -2.04}, "mean_basin_volumes_Å3": {"Y": 17.0, "Sc": 11.9, "C": 17.8, "Sb": 44.1}}, "ground_state": {"method": "r²SCAN", "program": "our DFT code", "energy_above_hull_meV_per_atom": 24, "magnetic_order": "ferromagnetic"}, "notes_on_the_results": {"notes": ["The remaining notes are on the crystal's structure and ground state.", "DFT often gives a metal weak moments that the real one lacks, so this one's may not be real."]}, "run_times": {"this_property": ["Our DFT code, r²SCAN single point with Bader charges (7 atoms, 576 k-points, spin-polarised): 28 s on 16 vCPUs (AMD EPYC)."]}}